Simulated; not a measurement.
{"formula": "EuMnOSe", "space_group": "Cmc2_1", "property": "refractive index and optical absorption", "method": {"name": "r²SCAN by independent particles, moved to HSE06's gap, without excitons, local fields, phonons or spin–orbit coupling", "program": "dft", "known_error": "We have no test on magnets, and in our tests on 54 other crystals with direct gaps over 1.2 eV, it missed the refractive index measured below the gap by 3% on average."}, "notes": ["HSE06 can hold up moments and open a false gap in a compound that is really a metal, as many with one d electron or a mixed valence are.", "The onsets share the error of HSE06's gap. In our tests on three rock-salt chalcogenides of divalent europium, HSE06's gap was 1 to 1.5 eV narrower than the measured one, and we have no test on its other compounds.", "The remaining notes are on the crystal's structure and ground state.", "r²SCAN can make the volume of a compound of divalent Eu 5% too small.", "r²SCAN puts europium's filled 4f states too high, so the real gap may be much wider than r²SCAN's.", "r²SCAN can choose the wrong magnetic order, or give one to a crystal that really has none."], "caution": "Some of these results are doubtful; see the notes after them.", "values": {"refractive_index_at_long_wavelengths": 2.48, "electronic_permittivity": 6.17, "refractive_index_at_589_nm": 2.91, "refractive_index_at_589_nm_by_polarisation": {"along a": 2.9, "along b": 3.07, "along c": 2.79}, "birefringence_at_long_wavelengths": 0.036, "birefringence_at_589_nm": 0.272, "abbe_number": null, "onset_of_direct_absorption_at_1_per_μm_eV": 1.87, "onset_above_band_gap_eV": 0.01, "onset_of_direct_absorption_at_10_per_μm_eV": 1.95, "direct_absorption_at_589_nm_per_μm": 20, "efficiency_of_an_ideal_solar_cell_0.5_μm_thick_by_direct_absorption_percent": 25.4}, "structure": {"cell": {"a": 4.029, "b": 13.593, "c": 6.107}, "sites": [["Eu", "4a", 0, 0.159, 0], ["Mn", "4a", 0, 0.4462, 0.1086], ["O", "4a", 0, 0.4332, 0.4333], ["Se", "4a", 0, 0.1618, 0.4971]], "relaxed_in": "r²SCAN", "starting_structure": "a calculated one from the Open Quantum Materials Database"}, "ground_state": {"method": "r²SCAN", "program": "dft", "energy_above_hull_meV_per_atom": 16, "magnetic_order": "antiferromagnetic"}, "notes_on_the_results": {"notes": ["Every transition is moved up by 1.35 eV, which makes the least direct gap 1.87 eV, as in HSE06. That is also its band gap, to within 0.02 eV.", "The transition across r²SCAN's least direct gap is weak: its Kane energy 2|p|²/m is 0.02 eV, as a mean over polarisations (0.00 along a, 0.04 along b and 0.00 along c). That is summed over the 2 transitions within about 0.03 eV of the lowest. The first transition at that point whose mean Kane energy is 1 eV or more lies 2.56 eV higher. But absorption is strong just above that gap, so the transition across the least direct gap doesn't describe the edge.", "The polarisations' onsets lie close together: their spread, from where one reaches 1 per μm to where all do, is 0.05 eV.", "Up to 9 eV, the mean ε₂, smoothed by 0.1 eV, has peaks of 5.1 at 2.5 eV, 5.1 at 5.3 eV and 5.9 at 6.9 eV.", "Light of 589 nm lies above the direct gap, so the index there is the real part of a complex one, which we haven't tested and which can change fast with the wavelength. The mean index doesn't rise from 656 nm to 486, where it is 3.34 and 2.35, so it has no Abbe number.", "Sunlight (AM1.5G) offers 17.9 mA/cm² above the band gap of 1.86 eV, of which a film 500 nm thick on a mirror, with no reflection at its front, absorbs 17.7. With only the radiative loss of a perfect absorber with that gap, a film's efficiency would be 25.4%. That is as uncertain as the absorption near the edge.", "The shift exceeds the gap that it corrects, so the strength of the absorption near the edge is uncertain. Where that absorption is strong, the index is uncertain too, even at long wavelengths. In a magnet one shift for all transitions is crude, and those within an ion's own shell, which colour many such crystals, are missing. Its magnetic order, with its orbitals, has less symmetry than the given structure, and so adds to any difference between polarisations. Domains, or warmth, would average that part out. r²SCAN misplaces the f levels of Eu, so the transitions from or to them are unreliable.", "The order of its spins splits polarisations that the given structure makes alike, so the spread of the onsets is unsure, and the birefringence may owe something to that order.", "The remaining notes are on the crystal's structure and ground state.", "In its magnetic order, a distortion shifts atoms by up to 0.01 Å, which is averaged out in the structure that is given."]}, "run_times": {"this_property": ["HSE06 single point with band energies (16 atoms, 24 k-points, bands at 6 k-points, spin-polarised): 46 s on 16 vCPUs (AMD EPYC).", "r²SCAN single point with independent-particle optics (16 atoms, 120 k-points, 60-point k-mesh for the optics, 240 bands, k·p interpolation between the k-points, spin-polarised): 76 s on 16 vCPUs (AMD EPYC).", "r²SCAN single point with independent-particle optics (16 atoms, 120 k-points, 1 k-point for the optics, 91 empty bands, spin-polarised): 91 s on 16 vCPUs (Intel Xeon).", "Together these used 57 vCPU-minutes."]}}